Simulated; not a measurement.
{"formula": "Ag4Au2In3", "space_group": "P-1", "property": "optical response and colour of a metal", "method": {"name": "r²SCAN", "program": "dft", "known_error": "In our tests on 21 metals, its reflectance near 633 nm missed the measured one by 4 percentage points in the median, but by 19 to 28 in copper, TiN and AuAl₂, and in an earlier test by 38 in VN."}, "notes": ["The spectrum is that of independent particles, without local fields or spin–orbit coupling. The free electrons' damping isn't calculated, but taken as 0.1 eV. The transitions between bands are smeared by 0.1 eV, and their lifetimes, which would smooth peaks and dips, are left out.", "A reflectance is a flat surface's at normal incidence, and the colour is that of its mirror reflection in daylight. They and ε are means over polarisations. The film is free-standing and has that mean ε, and the sunlight is AM1.5G. The sphere is far smaller than the wavelength, and a value for a range is a mean over photon energy.", "r²SCAN puts the filled d bands of Ag and Au too high, so any transitions from them begin too low, in a true metal by some tenths of an eV.", "The lowest plasmon is taken as the first energy at which ε₁ rises through zero with an ε₂ under 2, or under 5 if that zero is sharp. The strongest peak of energy loss can lie far higher. Over 8 eV ε₁ often grazes zero, so the plasmon can be many eV wide, and another zero could have counted. Its energy hasn't been tested against measurement."], "structure": {"cell": {"a": 5.183, "b": 5.138, "c": 7.586, "alpha": 76.43, "beta": 81.14, "gamma": 60.1}, "sites": [["Ag", "2i", 0.0109, 0.2052, 0.334], ["Ag", "2i", 0.3293, 0.3344, 0.9957], ["Au", "2i", 0.3272, 0.1256, 0.6694], ["In", "1a", 0, 0, 0], ["In", "2i", 0.3406, 0.5306, 0.3338]], "relaxed_in": "r²SCAN", "starting_structure": "a calculated one from the Alexandria database"}, "values": {"unscreened_plasma_energy_of_free_electrons_eV": 7.16, "least_unscreened_plasma_energy_over_polarisations_eV": 6.42, "polarisation_of_plasmon_and_onset": "in the direction in which the crystal conducts best", "lowest_plasmon_eV": 9.71, "interband_onset_eV": null, "reflectance_percent": {"450 nm": 74, "550 nm": 72, "633 nm": 76, "650 nm": 77}, "permittivity_at_633_nm": {"ε1": -19, "ε2": 17}, "interband_ε2": {"0.5 eV": 86, "0.75 eV": 54, "1 eV": 40, "1.25 eV": 28, "1.5 eV": 23, "2 eV": 16, "3 eV": 7.5, "5 eV": 3.2}, "plasmonic_quality_−ε1/ε2_at_633_nm": 1.1, "colour_CIELAB": {"L*": 89, "a*": 2, "b*": 0, "C*": 2}, "sunlight_absorbed_by_an_opaque_piece_percent": 21, "daylight_through_a_10_nm_film_percent": 23, "width_of_hyperbolic_range_eV": 0.0, "absorption_of_a_small_sphere_in_water_um2_per_um3": {"400 to 700 nm": 13, "700 to 1350 nm": 2.6}, "mean_interband_ε2_from_800_to_2500_nm": 43}, "ground_state": {"method": "r²SCAN", "program": "dft", "energy_above_hull_meV_per_atom": 74, "magnetic_order": "none"}, "notes_on_the_results": {"notes": ["The free electrons' plasma energy is 7.16 eV (7.8 at 52° from b, 7.2 at 50° from a and 6.4 at 35° from c). The plasmon is given for light polarised in the direction in which the crystal conducts best. With the transitions between bands, the lowest plasmon lies at 9.71 eV, where that polarisation's ε₁ rises through zero and ε₂, with the free electrons' part, is 1.8.", "For light polarised in the direction in which the crystal conducts best, the ε₂ of the transitions between bands is already over 1 at 0.3 eV, the lowest energy that is looked at, so no onset is given. A clear window, in which it stays under 1 just above the plasmon, is looked for only where the plasmon lies under 5 eV.", "At 633 nm, by axis, ε is −24 + 14i at 35° from c, −19 + 17i at 25° from a and −13 + 20i at 21° from b. Depending on the polarisation, the reflectance runs from 70 to 83%, a contrast of 13 points.", "Between 0.5 and 5 eV, a small sphere of it in water absorbs with its most prominent peak at 4.84 eV, where its cross-section for each volume is 137 μm² per μm³ and ε is −2.5 + 3.3i for the polarisation that absorbs most. The sphere's plasmon needs ε₁ near −3.5 and a small ε₂."]}, "run_times": {"this_property": ["r²SCAN single point with independent-particle optics (9 atoms, 405 k-points, 128 bands, k·p interpolation between the k-points): 78 s on 16 vCPUs (Intel Xeon)."]}}